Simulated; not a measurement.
{"film": "amorphous In–Sn–Zn oxide (In:Sn:Zn = 1:1:1)", "defect": "one H in an oxygen vacancy", "series": "Single H atoms in oxygen vacancies in amorphous In–Sn–Zn oxide (In:Sn:Zn = 1:1:1), from site to site", "method": "Plane-wave PAW DFT in our DFT code, at the one k-point (¼, ¼, ¼) and at the film's own fixed lattice. r²SCAN found the structures, with the middle of a smooth cutoff at 330 eV in the searches and then at 540 eV. HSE06, DD-PBE0 and HISS are single points at those structures, at 510 eV. DD-PBE0 has 1/ε∞ = 0.256 of exact exchange, by the film's calculated ε∞, and HISS is a double range-separated hybrid. An even number of electrons was relaxed without spin, and then tested for a lower magnetic state in r²SCAN, but in the hybrids only at saddles with a narrow gap. \"HSE06, relaxed\" is no single point, but has each structure converged again in HSE06. At each charge DFT relaxed starting structures about the site, and for a full shell that stayed there a learned potential proposed more. The lowest form at the site was taken, which needn't be the lowest in the cell. Where hops were searched, it then settled, step by step, into any lower minimum that it reaches with its electrons kept, either over less than 0.2 eV or, if that minimum is no hop away, by a way no higher than its lowest hop. Values are for the settled form unless they say otherwise. Only forms with the H on metal were searched, and a hydroxyl beside trapped electrons may lie lower, as one did by 1.1 eV in r²SCAN in a cell of amorphous SnO₂. Further electrons count as the defect's if a metal within 4.2 Å of the H has a good share of them, so their trap may be a new bond beside it. Some starts at −1 moved metals, an O or the H by 1 to 3 Å to make room for one, and how fast such a form arises is unknown. The learned potential followed up only the first round of those starts, and only where that gave a new or lower form. A formation energy has the Fermi level at the conduction edge, counts O from ½O₂ and H from ½H₂ at rest, and has Kumagai and Oba's correction for a charge's images. A level (q/q′) is the Fermi level at which those charges tie. Levels are counted from the same method's conduction edge in the perfect cell, with its atoms at rest, so a negative one is in the gap and a positive one in the band. That edge is at Γ, from a 2×2×2 mesh. Electrons that spread over more than a quarter of the atoms are the band's, and give no value. Atoms' shares and charges, lengths and harmonic wavenumbers are r²SCAN's. A free energy adds the ideal gas and three modes for each atom that comes or goes, and no other change in the film's vibrations or edges. To see whether the glass itself had relaxed, each full shell's form was undone, with any missing O put back in the best of up to 25 holes. A form one hop away wasn't, and may include such a gain. It's the end of one of the lowest few hops, and others may end lower. A metal counts as bonded to O and to H within 2.65 and 2.45 Å for In, 2.6 and 2.35 Å for Sn and 2.5 and 2.25 Å for Zn. A bond to O is broken or made if it passes that by 0.15 Å on both sides. Coordinates are in Å from the O, the vacant site, the H or the middle of two H.", "film's_making": "The film is modelled by 6 cubic and periodic cells of 150 atoms, with no surface and no hydrogen of their own. They're fully oxidised (In at +3, Sn at +4, Zn at +2), so no cation dopes them, and they have no carriers. A learned potential cooled each from a melt, at 30 K/ps from 1,900 to 700 K, at no pressure. Its cations began mixed at random, and cells so small can't show whether they would separate. 1 more of this film's cells was dropped for beginning to crystallise. r²SCAN relaxed the cells to zero pressure, though a cube keeps a shear stress, mostly of 1 to 2 GPa, and aged them: it put a vacancy (neutral, and +2) or a proton at each O, or a hydride beside each metal atom, relaxed, undid that and relaxed again, and kept forms that were over 0.04 eV lower with no O–O or metal–metal bond. A wider search can still find lower ones. A sputtered or ALD film isn't made so, and its structure may differ.", "known_errors": "A random sample of defects was repeated, across some tens of amorphous oxides of In or Sn with various other cations. At the same structures, 34 r²SCAN levels differed in VASP by 0.03 eV, and 70 formation energies by 0.05 (root mean squares; 2 and 4% of the gap). From each method's conduction edge, 136 levels lay on average 0.53 eV higher in r²SCAN than in the RPA with G₀W₀'s edge, and 0.38 higher in HSE06 (20 and 14% of G₀W₀'s gap). DD-PBE0's and HISS's differed from the RPA's by 2 and 4% of it (root mean squares), though their gaps are 19 and 23% wider. None of those was a one-electron level, or that of a hydroxyl's own search. The following tests are of the same methods in amorphous In–Ga–Zn oxides, and not in this film. At 34 sites r²SCAN's search was repeated with twice the effort and another seed. Of their 60 forms, 49 kept their energy within 0.05 eV. Seven came out lower, by up to 0.4 eV (about 30% of r²SCAN's gap), and four higher, by up to 0.75. Forms in five compositions were relaxed again in cells eight times as large, in r²SCAN at the lower cutoff and with no new search. Some bare vacancies then gave their electrons to the band, and fell by 0.4 to 1.5 eV (30% of r²SCAN's gap or more), so the small cell can hold forms that a film wouldn't. They were all three neutral ones whose filled level lay within 0.3 eV of the conduction edge, three of 13 from there to 0.7, and seven of nine at +1 within 0.6, but none of 13 deeper forms. With electrons kept at the defect, 39 levels moved by 0.05 eV (root mean square; 4% of that gap), and 81 formation energies by 0.06, but 20 others, in which more than five atoms move over 0.5 Å, by 0.18 (15%). Those tests were made before starts that rearrange the film were added at −1. With about twice the starts, that form's energy then stayed within 0.05 eV at 11 of 16 sites, fell at two, by up to 0.7 eV (about half of r²SCAN's gap), and rose at three, by up to 0.5. In cells eight times as large, 20 forms with two electrons trapped beside one H were relaxed again too. Five of the nine whose filled level lay over r²SCAN's conduction edge or within 0.3 eV of it gave them to the band, but none of 11 deeper ones. With their electrons kept, their levels moved by 0.05 eV (root mean square; 3% of r²SCAN's gap).", "lab_check": "Nothing that this method gives for defects in this film has been checked against measurements. Against six measured amorphous oxides with Sn or Mg, HSE06's gaps were on average 31% too narrow, and HISS's and DD-PBE0's 12 and 15% off (root mean squares). What follows is of the same method in oxides of In, Ga and Zn alone. We found no measured thermodynamic level or formation energy of this defect in an amorphous film, so those and their trends with composition are unchecked. In crystalline ZnO, r²SCAN makes H on an O site a shallow donor, as is observed. Five of hydrogen's harmonic wavenumbers in crystalline ZnO and In₂O₃ were 5.3% from measured ones in r²SCAN (root mean square, with the stretches' anharmonicity taken out), which just misses our bar of 5%. This defect's two were 8% low and 5% high. HSE06's gap of amorphous InGaZnO₄ is 21% under measured ones, and DD-PBE0's and HISS's are 8 to 9% over.", "cell": {"atoms": "In20 Sn20 Zn20 O90", "side_Å": 12.39, "film's_density_g/cm³": 6.49}, "site": "cell 6, site 109 (In2Sn), an O that was chosen at random, apart from its cell's others", "that_O_in_the_perfect_film": {"its_metals_(and_how_many_O_each_has)": "Sn at 1.98 Å (6 O), In at 2.02 Å (6 O), In at 2.14 Å (6 O)", "Bader_charge_e": -1.29, "electron's_potential_energy_over_the_mean_at_O_eV": 0.09, "atoms_within_3.5_Å_xyz": "O 0.00 0.00 0.00; Sn 0.46 1.71 -0.90; In 0.38 -1.80 -0.83; In -0.72 -0.46 1.96; Zn -2.47 0.31 -0.96; O -1.03 -2.32 0.83; O 2.23 1.66 0.06; O -1.59 -1.57 -1.70; O 0.56 1.04 2.55; O -2.34 1.01 1.22; O -1.30 1.57 -1.99; O 1.56 0.51 -2.44; O -0.60 3.06 0.30; O 2.56 -2.05 -1.07"}, "cell's_gap_eV": {"r²SCAN": 0.93, "HSE06": 1.97, "DD-PBE0": 2.72, "HISS": 2.87, "HSE06, relaxed": 2.05}, "calculated_static_permittivity_in_the_correction": 15.0, "charges": [{"charge": "+1", "starting_structures": "28", "hydrogen_is": "H on metal", "hydrogen": [{"nearest_O_Å": 2.581, "its_metals": "Sn at 1.89 Å (5 O), In at 1.96 Å (6 O), In at 2.36 Å (5 O)", "Bader_charge_e": -0.48}], "from_the_chosen_site_Å": 0.12, "film's_change": {"furthest_move": "Zn by 0.53 Å", "move_over_0.5_Å": "1 Zn", "bonds_broken": "1 Zn–O", "bonds_made": "1 Zn–O"}, "atoms_within_3.5_Å_xyz": "H 0.00 0.00 0.00; Sn 0.35 1.64 -0.88; In 0.35 -1.73 -0.86; In -0.84 -0.54 2.14; O -1.02 -2.21 0.85; O 2.11 1.53 0.07; O 1.34 0.23 -2.27; O 0.45 1.02 2.43; O -1.58 -1.59 -1.67; O -1.41 1.51 -1.92; O -2.34 0.92 1.38; Zn -2.88 0.67 -0.80; O -0.70 3.00 0.31; O 2.48 -2.11 -1.03", "H's_wavenumbers_cm⁻¹": [1403, 1053, 660], "formation_energy_eV": {"r²SCAN": 2.81, "HSE06": 2.82, "DD-PBE0": 3.16, "HISS": 3.55, "HSE06, relaxed": 2.88}, "of_which_the_images'_correction_in_r²SCAN_eV": 0.1, "a_lower_form_one_hop_away": {"hop": "from H on metal to a hydroxyl", "barrier_in_r²SCAN_eV": 1.2, "formation_energy_eV": {"r²SCAN": 2.66, "HSE06": 2.58, "DD-PBE0": 2.93, "HISS": 3.44, "HSE06, relaxed": 2.65}}, "to_add_for_a_free_energy_eV": {"for its O, against 0.2 bar of O₂": {"100 °C": -0.4}, "for its H, against 0.05 bar of H₂": {"100 °C": 0.31, "250 °C": 0.43}, "note": "Those two gases can't be in equilibrium together. In H₂, water sets a far lower potential for O, which wasn't calculated."}}, {"charge": "0", "starting_structures": "4, of which 4 gave electrons to the conduction band", "no_form": "r²SCAN found none here, and the hybrids weren't tried."}, {"charge": "−1", "starting_structures": "80, of which 53 gave electrons to the conduction band, 5 trapped their charge elsewhere in the film and 2 went to another place or bonding", "hydrogen_is": "H on metal", "hydrogen": [{"nearest_O_Å": 2.412, "its_metals": "In at 1.79 Å (4 O), Zn at 2.12 Å (4 O), In at 2.31 Å (5 O)", "Bader_charge_e": -0.43}], "trapped_electrons": {"of_the_highest_filled_level": "Sn with 5 O has 25% (and gains 0.94 e), In with 4 O has 6% (and gains 0.35 e)", "closest_of_those_metals": "Sn–In at 3.11 Å, against 3.51 in the perfect film"}, "from_the_chosen_site_Å": 2.03, "film's_change": {"furthest_move": "Zn by 0.53 Å", "move_over_0.5_Å": "1 Zn", "bonds_broken": "1 In–O and 1 Zn–O", "bonds_made": "1 In–O and 1 Zn–O"}, "atoms_within_3.5_Å_xyz": "H 0.00 0.00 0.00; In -0.72 -0.43 -1.58; Zn 0.98 -0.91 1.64; In -1.92 0.69 1.09; O 2.03 0.67 1.12; O -0.85 -0.73 2.27; O -2.36 -1.00 -0.12; O -0.67 2.29 1.30; O 1.43 -0.78 -2.26; O 1.72 -2.21 0.37; Sn 1.30 2.58 1.00; O 1.08 2.65 -1.09; O -0.54 -2.56 -1.91; Zn -1.94 -2.38 1.16; Sn -0.90 2.66 -1.95", "H's_wavenumbers_cm⁻¹": [1591, 823, 605], "trapped_electrons'_Kohn–Sham_level_eV": {"r²SCAN": 0.11, "HSE06": -0.41, "DD-PBE0": -1.1, "HISS": -0.91, "HSE06, relaxed": -0.53}, "formation_energy_eV": {"r²SCAN": 4.68, "HSE06": 4.32, "DD-PBE0": 4.02, "HISS": 4.42, "HSE06, relaxed": 4.28}, "of_which_the_images'_correction_in_r²SCAN_eV": 0.08, "to_add_for_a_free_energy_eV": {"for its O, against 0.2 bar of O₂": {"100 °C": -0.4}, "for its H, against 0.05 bar of H₂": {"100 °C": 0.3}, "note": "Those two gases can't be in equilibrium together. In H₂, water sets a far lower potential for O, which wasn't calculated."}}], "level_(+1/−1)_from_the_conduction_edge_eV": {"r²SCAN": 0.94, "HSE06": 0.75, "DD-PBE0": 0.43, "HISS": 0.44, "HSE06, relaxed": 0.7}, "that_level_with_the_lower_forms_one_hop_away_eV": {"r²SCAN": 1.01, "HSE06": 0.87, "DD-PBE0": 0.54, "HISS": 0.49, "HSE06, relaxed": 0.81}, "stable_charge_at_the_conduction_edge,_before_any_hop": {"r²SCAN": "+1", "HSE06": "+1", "DD-PBE0": "+1", "HISS": "+1", "HSE06, relaxed": "+1"}, "those_methods_agree_on_it": true, "formation_energy_of_this_site's_vacancy_with_no_H,_before_any_settling_elsewhere,_by_charge_eV": {"+2": {"r²SCAN": 3.26, "HSE06": 3.39, "DD-PBE0": 4.08, "HISS": 4.61, "HSE06, relaxed": 3.49}, "0": {"r²SCAN": 3.16, "HSE06": 2.96, "DD-PBE0": 2.99, "HISS": 3.48, "HSE06, relaxed": 2.97}}, "energy_of_filling_it_from_H₂,_for_each_H,_with_electrons_at_the_conduction_edge_eV": {"from charge 0 to +1": {"r²SCAN": -0.35, "HSE06": -0.14, "DD-PBE0": 0.17, "HISS": 0.07, "HSE06, relaxed": -0.09}, "from charge +2 to +1": {"r²SCAN": -0.45, "HSE06": -0.57, "DD-PBE0": -0.91, "HISS": -1.07, "HSE06, relaxed": -0.61}}, "notes": ["At charge −1, in r²SCAN, the highest filled level lies over the conduction edge or within 0.3 eV of it, so in a larger cell the band may take its electrons."], "note_on_the_runs": "A run of rough relaxations has up to four, with the time of all and the steps of the longest.", "run_times": ["rough r²SCAN relaxations of a search, in our DFT code, 37 runs (150 atoms): 60 to 1,444 s each on 4 vCPUs (AMD EPYC, Intel Xeon).", "relaxations with a learned potential, and not DFT, 2 runs (150 atoms): 7 s each on one shared H100.", "r²SCAN relaxation and single point, in our DFT code, 5 runs (150 atoms): 138 to 507 s each on 8 vCPUs (AMD EPYC, Intel Xeon).", "single points in HSE06, DD-PBE0, HISS, with the search for lower states, in our DFT code, 3 runs (150 atoms): 38 to 44 s each on one H100.", "HSE06 relaxation and single point, in our DFT code, 3 runs (150 atoms): 24 s each on one H100.", "r²SCAN force constants by finite differences, in our DFT code, 3 runs (150 atoms): 160 to 489 s each on 8 vCPUs (AMD EPYC, Intel Xeon).", "the molecule O₂ in each method, in our DFT code (2 atoms): 66 s on one H200.", "the molecule H₂ in each method, in our DFT code (2 atoms): 73 s on one H200.", "single points in r²SCAN, HSE06, DD-PBE0, HISS, with the search for lower states, in our DFT code (150 atoms): 102 s on one H100.", "single points in HSE06, with the search for lower states, in our DFT code (150 atoms): 49 s on one H100."]}